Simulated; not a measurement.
{"formula": "CsZnGaBr4", "space_group": "P2_1/m", "property": "relaxed structure and formation energy", "method": {"name": "r²SCAN+rVV10", "program": "dft"}, "notes": ["The hull is built from a list of measured and predicted phases of these elements, in the same method. Most of those were relaxed by a learned potential and then loosely by DFT, which in a few left the potential's cell as it was.", "A label such as Br1 counts that element's sites, in the structure's order.", "The formation energy is relative to bcc Cs, hcp Zn, α-Ga and solid Br₂.", "Our list of phases has no other structure of this formula, so none was compared.", "The gap of a halide in r²SCAN+rVV10 is typically 25 to 35% too narrow, by our tests."], "caution": "Some of these results are doubtful; see the notes after them.", "structure": {"cell": {"a": 6.336, "b": 7.485, "c": 10.572, "beta": 115.05}, "sites": [["Cs", "2e", 0.1864, 0.25, 0.4144], ["Zn", "2e", 0.6782, 0.25, 0.8004], ["Ga", "2e", 0.3493, 0.25, 1.013], ["Br", "2e", 0.8568, 0.25, 0.6425], ["Br", "2e", 0.9186, 0.25, 0.0471], ["Br", "4f", 0.5628, 0.0147, 0.2537]], "relaxed_in": "r²SCAN+rVV10", "before_relaxation": {"source": "a calculated one from the Alexandria database", "space_group": "P2_1/m", "cell": {"a": 7.572, "b": 7.67, "c": 9.789, "beta": 109.13}, "sites": [["Cs", "2e", 0.2348, 0.25, 0.4458], ["Zn", "2e", 0.7313, 0.25, 0.8205], ["Ga", "2e", 0.2774, 0.25, 0.9772], ["Br", "2e", 0.8961, 0.25, 0.6446], ["Br", "2e", 0.9425, 0.25, 0.0682], ["Br", "4f", 0.4764, 0.0035, 0.2231]]}}, "values": {"formation_energy_eV_per_atom": -1.201, "energy_above_hull_meV_per_atom": 53, "cohesive_energy_eV_per_atom": 2.83, "band_gap_eV": 3.46, "gap_is_direct": false, "least_direct_gap_eV": 3.49, "density_g_per_cm3": 4.3, "volume_Å3_per_atom": 32.44, "magnetic_order": "none", "dimensions_of_bonding": 3, "is_polar": false, "nearest_neighbours_Å": {"Zn–Br": 2.38, "Ga–Br": 2.9, "Cs–Br": 3.52}, "neighbours": {"Cs": "11 Br at 3.52 to 3.99 Å and 1 Zn at 3.95 Å", "Zn": "4 Br (1 at 2.38, 1 at 2.40 and 2 at 2.42 Å) [ZnBr₄ tetrahedron, angles 106 to 119°]", "Ga": "4 Br (1 at 2.90, 2 at 2.91 and 1 at 3.47 Å) [GaBr₄, all to one side, with angles of 74, 80, 90 and 168°; 2 more Br at 3.68 Å]", "Br1": "1 Zn at 2.38 Å and 4 Cs (2 at 3.78, 1 at 3.80 and 1 at 3.90 Å)", "Br2": "1 Zn at 2.40 Å, 2 Ga at 2.90 and 3.47 Å and 1 Cs at 3.52 Å", "Br3": "1 Zn at 2.42 Å, 1 Ga at 2.91 Å (Zn–Br–Ga 106°) and 3 Cs (1 at 3.75, 1 at 3.89 and 1 at 3.99 Å)"}, "shortest_distances_of_other_pairs_Å": {"Zn–Ga": 3.66}, "lowest_mixture_of_other_formulas": [{"formula": "Cs2ZnBr4", "space_group": "Pnma", "share_of_atoms": 0.333, "formation_energy_eV_per_atom": -1.683, "structure_is_from": "the Materials Project"}, {"formula": "ZnBr2", "space_group": "I4_1/acd", "share_of_atoms": 0.286, "formation_energy_eV_per_atom": -1.011, "structure_is_from": "the Materials Project"}, {"formula": "CsGaBr4", "space_group": "P2_1/c", "share_of_atoms": 0.286, "formation_energy_eV_per_atom": -1.416, "structure_is_by_analogy": true}, {"formula": "Ga", "share_of_atoms": 0.095}], "energy_above_that_mixture_meV_per_atom": 53}, "notes_on_the_results": {"notes": ["DFT reaches this structure both by itself and after a learned potential has taken the relaxation's first steps. No distortion of lower symmetry was looked for, except any that an order of spins or orbitals brings, so the crystal may be unstable against one.", "The crystal's relaxation moved far from the starting structure.", "Through its 4 Br, Zn shares corners with 4 Ga. Through its 4 Br, Ga shares corners with 4 Zn and 2 Ga (Ga–Br–Ga 168°). That count leaves out Cs.", "No moments survive from a start with parallel spins.", "The band gap is indirect, from the zone-boundary point k = (0.5, 0, 0) to a point near k = (0.5, 0.25, 0). At their nearest, the two edges' k-points lie 0.21 Å⁻¹ apart. The least direct gap lies at a point near k = (0.49, 0.24, 0.01). Here k is in the reciprocal axes of the conventional cell."], "on_the_method": {"known_error": "On compounds with a large volume per atom in our tests, it missed measured formation enthalpies by 0.06 eV per atom and volumes by 1.7% on average. Its competing phases and elements may have used any of our builds. Put on one zero, their energies agreed within 0.13 meV per atom in nine of ten, but about one magnetic run in fifty ended in another state."}}, "run_times": {"relaxation_and_ground_state": ["The learned potential PET-MAD, first guess at the structure, which DFT may not use (14 atoms): 9 s on 4 vCPUs (Intel Xeon).", "r²SCAN+rVV10 single point (14 atoms, 24 k-points, spin-polarised): 22 s on 4 vCPUs (Intel Xeon).", "r²SCAN+rVV10 single point (14 atoms, 3×3×3 k-mesh, spin-polarised): 7 s on 16 vCPUs (Intel Xeon).", "r²SCAN+rVV10 relaxation, 5 runs (14 atoms): from 5 s (18 k-points, 2 steps) to 17 s (18 k-points, 5 steps) on 16 vCPUs (Intel Xeon), summing to 58 s.", "r²SCAN+rVV10 single point with band energies, 3 runs (14 atoms, 24 k-points): from 11 s (bands at 39 k-points) to 18 s (bands at 81 k-points) on 16 vCPUs (Intel Xeon), summing to 43 s.", "Together these used 31 vCPU-minutes."]}}